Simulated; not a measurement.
{"material": "amorphous SrTiO₃", "defect": "Sr vacancy", "method": "These results are calculated by density functional theory, in the hybrid HSE06 unless a key names another functional. The film is modelled by 6 periodic cells, with no surface, which were chosen from 8 for a low energy and a wide gap. First the learned potential PET-MAD-S 1.6 quenched them from the melt at about 60 K/ps, with springs to keep hot anions from pairing. r²SCAN then aged each by keeping whichever of over 100 local disturbances lowered it, and r²SCAN+rVV10 relaxed it to zero stress. Plain r²SCAN then relaxed its atoms once more. Each site is a random Sr atom of a cell. The film only relaxes about the defect, and isn't melted or annealed with it. The search can move the defect by a bond or more, and to another place at each charge. Our plane-wave PAW DFT code relaxed each charge at fixed volume and spin, first in r²SCAN (500 eV) from distorted starts and from the neighbouring charges' structures, and then in HSE06 (450 eV) from the best of those, at Γ. Spin–orbit coupling and zero-point motion are left out. Charged cells have Kumagai and Oba's correction, and vertical levels that of Gake et al., both in our own code, with the film's dielectric constants from perturbation theory in r²SCAN, at Γ in one to three of its cells.", "known_error": "In our tests, mostly on vacancies, H and main-group guests in oxides and nitrides, a site's thermodynamic level in HSE06 moved by 0.05 eV in VASP at the same structures (root mean square), by 0.2 in a cell four times as large, and by 0.2 with 60% more starts, which moved a mean of six sites by 0.1. Most hardly moved, and a few by 1 eV or more. Those starts moved HSE06's vertical levels by 0.4 eV, and formation energies in both HSE06 and r²SCAN by 0.2, apart from two sites in Si₃N₄. Where we compared them, HSE06's gaps of such cells lay from about 1.5 eV under measured ones (SiO₂ and AlN) to about 1 over (Nb₂O₅), so whether a level near an edge is in a real film's gap isn't settled.", "check_against_measurements": "In HSE06, eleven vertical levels in amorphous oxides were 0.9 eV from measured absorption, photoemission and detrapping energies (root mean square), which misses our bar of 0.6, though an absorption also has the attraction that these leave out. The error in a change was 1.2 eV, against 2.1 for predicting none. HSE06's thermodynamic levels in two silicate glasses failed against redox potentials in melts: under 80% of pairs were in order, and changes were worse than predicting none. A melt compensates each charge and these cells don't, and the errors follow the defect's charge, by about 1 eV for each unit.", "definitions": "A level is the Fermi level at which two relaxed charges are equal in energy, whatever barrier lies between them. A vertical level keeps the atoms of its first charge, and has no attraction between electron and hole. Each method's edges are its own highest filled and lowest empty levels of the same cell with nothing added. They can be tail states, and they and the film's own traps can lie on the miscoordinated atoms that a fast quench leaves. U is the level at which a charge gains an electron less that at which it loses one. It is given only at sites where every carrier is on or beside the defect, so its mean needn't be the difference of the mean levels. A carrier counts as spread if under about half of it lies in a sphere of 15 atoms' volume. So small a cell can't hold a shallow, hydrogen-like state. A state with no unpaired electron is spin-restricted. Each method has its own state of each charge, which is the lowest that it found, except that one with a spread carrier has to be 0.7 eV lower to count, and one with a carrier trapped elsewhere 0.5 eV. Charges that weren't tried can be lower, as the film itself can trap further carriers. A bond is any contact within 0.45 Å of the covalent radii's sum that no third atom bridges at over 80°. Formation energies have the Fermi level at the method's own valence edge, and exchange atoms with fcc Sr. They leave out what the glass itself gained, where undoing the defect shows a gain. That as first relaxed is of the vacancy where it was made, with no search. An atom's spin or share is that in its Voronoi cell.", "charges_tried": ["0", "−1", "−2"], "site": "6 of 6", "place_angstrom": [2.31, 8.43, 6.42], "bonds_of_the_Sr_that_was_there_in_r2scan": "O at 2.34, O at 2.42, O at 2.48, O at 2.58, O at 2.60, O at 2.64 Å", "the_host_cells_atoms_by_number_of_bonds_in_r2scan": {"O": {"3": 15, "4": 42, "5": 6}, "Sr": {"6": 11, "7": 8, "8": 1, "9": 1}, "Ti": {"4": 4, "5": 14, "6": 3}}, "structure_before_relaxing_made_from_the_r2scan_host": {"lattice_angstrom": [[11.464, -0.147, -0.447], [-0.154, 11.948, -0.421], [-0.447, -0.413, 11.428]], "positions_angstrom": {"O1": [4.31, 3.38, 9.36], "O2": [9.69, 2.87, 1.45], "O3": [8.08, 9.52, 4.26], "O4": [0.43, 6.87, 7.25], "O5": [6.58, 5.36, 3.87], "O6": [7.07, 0.87, 1.46], "O7": [7.52, 3.92, 6.36], "O8": [5.19, -0.93, 2.92], "O9": [7.19, 2.65, 3.82], "O10": [8.88, 6.12, 5.21], "O11": [7.05, 2.69, 9.05], "O12": [3.0, 1.27, 5.42], "O13": [4.78, 1.73, 2.46], "O14": [0.93, 8.01, 1.34], "O15": [8.18, -0.38, 10.66], "O16": [4.66, 0.26, 7.65], "O17": [10.14, 4.43, 7.77], "O18": [1.79, -0.39, 3.72], "O19": [7.83, 6.13, 10.12], "O20": [3.42, 10.36, 5.35], "O21": [0.75, 3.83, 2.87], "O22": [0.67, 9.39, 8.2], "O23": [5.13, 7.46, 9.71], "O24": [3.5, 4.39, 2.93], "O25": [7.54, 9.97, 1.96], "O26": [10.21, 2.98, 10.03], "O27": [7.76, 8.87, 10.9], "O28": [2.24, 0.09, 9.33], "O29": [3.18, 11.22, 0.6], "O30": [6.79, 10.86, 7.37], "O31": [3.06, 5.73, 0.04], "O32": [0.88, 8.82, 4.51], "O33": [1.3, 3.81, 8.76], "O34": [4.83, 3.07, 6.74], "O35": [3.97, 6.83, 6.81], "O36": [10.84, 1.75, 5.72], "O37": [5.46, 8.34, 3.36], "O38": [3.59, 8.27, 0.69], "O39": [1.95, 7.58, 9.74], "O40": [10.67, 0.25, 8.13], "O41": [9.93, 7.79, 8.66], "O42": [2.42, 6.94, 3.24], "O43": [9.62, 3.89, 3.94], "O44": [1.74, 13.85, 0.25], "O45": [2.19, 4.71, 5.31], "O46": [6.28, 3.77, 1.0], "O47": [10.16, 11.2, 3.99], "O48": [0.96, -0.41, 6.83], "O49": [0.28, 11.16, 10.4], "O50": [0.02, 6.1, 3.89], "O51": [5.96, 10.94, -0.27], "O52": [9.46, 11.41, 1.33], "O53": [9.42, 10.22, 6.47], "O54": [11.48, 5.94, 9.88], "O55": [5.78, 5.48, 8.02], "O56": [9.65, 5.66, 1.39], "O57": [6.95, 8.0, 7.32], "O58": [5.99, 10.86, 4.99], "O59": [8.29, 12.49, 5.51], "O60": [6.77, 7.04, 0.91], "O61": [4.46, 1.14, -0.2], "O62": [4.41, 9.28, 7.78], "O63": [10.13, 8.52, 2.48], "Sr64": [3.89, 3.49, 0.31], "Sr65": [10.22, 7.59, -0.14], "Sr66": [6.01, 0.56, 9.74], "Sr67": [2.36, 1.96, 3.14], "Sr68": [8.29, 5.99, 7.67], "Sr69": [3.59, 9.28, 10.15], "Sr70": [4.72, 6.38, 1.99], "Sr71": [8.01, 7.13, 2.96], "Sr72": [2.77, 2.01, 7.79], "Sr73": [3.09, 5.48, 8.91], "Sr74": [3.0, 9.61, 2.59], "Sr75": [10.79, 1.31, -0.15], "Sr76": [4.66, 5.04, 5.36], "Sr77": [9.36, 1.48, 3.55], "Sr78": [5.55, 1.36, 5.23], "Sr79": [10.24, 8.23, 5.43], "Sr80": [8.5, 9.7, 8.68], "Sr81": [-0.11, 4.65, 6.13], "Sr82": [9.02, 2.29, 7.72], "Sr83": [8.36, 4.29, -0.25], "Ti84": [6.25, 9.88, 3.34], "Ti85": [-0.22, 4.34, 9.6], "Ti86": [1.97, 5.11, 3.6], "Ti87": [6.66, 7.31, 10.78], "Ti88": [2.22, 7.31, 0.08], "Ti89": [5.35, 7.49, 7.83], "Ti90": [0.61, 7.66, 3.21], "Ti91": [0.2, 7.6, 8.84], "Ti92": [10.5, 12.01, 5.73], "Ti93": [10.42, 4.31, 2.32], "Ti94": [2.57, 0.51, -0.16], "Ti95": [5.1, 0.06, 1.31], "Ti96": [4.94, 10.64, 6.63], "Ti97": [9.34, 10.14, 2.73], "Ti98": [2.25, -0.34, 5.41], "Ti99": [7.82, 10.8, 5.8], "Ti100": [5.7, 3.65, 8.21], "Ti101": [0.48, 11.2, 8.55], "Ti102": [7.86, 11.07, 0.25], "Ti103": [7.96, 4.55, 4.74], "Ti104": [6.44, 2.46, 2.19]}}, "gap_in_hse06_ev": 4.64, "gap_in_r2scan_ev": 3.29, "levels": [{"charges": "0/−1", "above_valence_edge_in_hse06_ev": 1.71, "below_conduction_edge_in_hse06_ev": 2.93, "above_valence_edge_in_r2scan_ev": 0.76}, {"charges": "−1/−2", "above_valence_edge_in_hse06_ev": 1.54, "below_conduction_edge_in_hse06_ev": 3.1, "above_valence_edge_in_r2scan_ev": 0.8}, {"charges": "0/−2", "above_valence_edge_in_hse06_ev": 1.62, "below_conduction_edge_in_hse06_ev": 3.01, "above_valence_edge_in_r2scan_ev": 0.78}], "vertical_levels": [{"from_charge": "−1", "to_charge": "−2", "above_valence_edge_in_hse06_ev": 3.34, "below_conduction_edge_in_hse06_ev": 1.3}, {"from_charge": "−2", "to_charge": "−1", "above_valence_edge_in_hse06_ev": 0.07, "below_conduction_edge_in_hse06_ev": 4.57}], "u_by_charge_in_hse06_ev": {"−1": -0.17}, "neutral_formation_energy_as_first_relaxed_in_r2scan_ev": 8.37, "states_in_hse06": [{"charge": "0", "unpaired_electrons": 0, "carriers": "on or beside the defect", "lowest_of_the_charges_tried_at_fermi_levels": "below 1.62 eV", "formation_energy_in_r2scan_ev": 8.37, "Sr_atoms_that_moved_over_1.2_angstrom_and_may_have_moved_the_defect": 1, "new_bonds_between_anions": ["O35–O55 at 1.47 Å"], "other_minima": [{"uncorrected_energy_over_this_in_hse06_ev": 0.61, "unpaired_electrons": 2, "carriers": "some trapped elsewhere in the film"}], "unpaired_electrons_tried_in_either_method": [0, 2], "starts": {"HSE06": 3, "r²SCAN": 22}, "largest_force_ev_per_angstrom": 0.016, "relaxed_positions_of_atoms_that_moved_over_0.15_angstrom": {"O1": [4.47, 3.67, 9.17], "O4": [0.29, 6.86, 7.5], "O7": [7.48, 4.06, 6.63], "O9": [7.06, 2.62, 3.94], "O12": [2.83, 1.39, 5.52], "O14": [0.83, 8.27, 1.18], "O17": [10.31, 4.24, 7.69], "O19": [7.73, 6.02, 10.03], "O20": [3.49, 10.59, 5.26], "O22": [0.58, 9.43, 8.41], "O31": [3.23, 5.81, 0.11], "O32": [1.2, 8.82, 4.15], "O33": [1.42, 3.59, 9.14], "O34": [4.96, 2.89, 6.66], "O35": [4.27, 6.27, 7.1], "O38": [3.74, 8.38, 0.81], "O39": [1.89, 7.6, 10.03], "O41": [9.99, 7.83, 9.02], "O42": [2.26, 6.81, 2.57], "O45": [2.13, 5.0, 5.15], "O46": [6.23, 3.85, 1.12], "O48": [0.86, -0.62, 6.82], "O50": [0.0, 6.17, 3.74], "O53": [9.43, 10.05, 6.4], "O54": [11.43, 5.76, 9.87], "O55": [5.58, 5.66, 7.4], "O57": [7.12, 8.0, 7.71], "O59": [8.38, 12.37, 5.57], "O60": [6.92, 7.09, 0.93], "O62": [4.47, 9.15, 7.68], "Sr68": [8.7, 6.13, 7.7], "Sr70": [4.9, 6.35, 1.99], "Sr71": [8.17, 7.1, 3.13], "Sr72": [2.92, 2.03, 7.91], "Sr73": [2.88, 5.52, 9.11], "Sr74": [3.04, 9.72, 2.7], "Sr76": [4.53, 4.77, 5.16], "Sr78": [5.32, 1.11, 5.04], "Sr79": [11.33, 8.73, 5.66], "Sr80": [8.69, 9.78, 8.72], "Sr81": [-0.16, 4.89, 6.01], "Ti85": [-0.21, 4.19, 9.64], "Ti86": [1.88, 5.16, 3.41], "Ti88": [2.36, 7.37, 0.42], "Ti89": [5.47, 7.62, 7.93], "Ti90": [0.54, 7.76, 2.98], "Ti91": [0.23, 7.62, 9.08], "Ti100": [5.84, 3.64, 8.0], "Ti103": [7.9, 4.55, 4.9]}}, {"charge": "−1", "unpaired_electrons": 1, "carriers": "on or beside the defect", "formation_energy_in_r2scan_ev": 9.13, "correction_included_in_hse06_ev": 0.36, "atoms_with_most_spin": [{"atom": "O35", "spin": 0.79, "from_where_the_vacancy_was_made_angstrom": 2.4, "bonds": "Ti at 1.93, Sr at 2.44, Sr at 2.62 Å"}, {"atom": "O55", "spin": 0.22, "from_where_the_vacancy_was_made_angstrom": 4.6, "bonds": "Ti at 1.89, Ti at 2.02, Sr at 2.82, Sr at 2.84, Sr at 2.91 Å"}], "other_minima": [{"uncorrected_energy_over_this_in_hse06_ev": 0.7, "unpaired_electrons": 1, "carriers": "some trapped elsewhere in the film"}], "unpaired_electrons_tried_in_either_method": [1], "starts": {"HSE06": 3, "r²SCAN": 12}, "largest_force_ev_per_angstrom": 0.015, "relaxed_positions_of_atoms_that_moved_over_0.15_angstrom": {"O4": [0.37, 6.86, 7.47], "O10": [8.88, 5.98, 5.26], "O12": [2.89, 1.33, 5.52], "O14": [0.84, 8.22, 1.19], "O20": [3.49, 10.51, 5.32], "O22": [0.52, 9.43, 8.43], "O31": [3.22, 5.79, 0.07], "O32": [1.18, 8.8, 4.16], "O33": [1.36, 3.71, 8.94], "O38": [3.71, 8.35, 0.79], "O39": [1.89, 7.59, 9.99], "O41": [9.93, 7.74, 8.92], "O42": [2.28, 6.79, 2.62], "O45": [2.13, 4.92, 5.18], "O48": [0.88, -0.62, 6.81], "O54": [11.45, 5.79, 9.9], "O55": [5.64, 5.58, 7.85], "O57": [7.04, 8.01, 7.54], "O60": [6.89, 7.11, 1.01], "Sr68": [8.44, 6.05, 7.67], "Sr71": [8.15, 7.11, 3.17], "Sr73": [2.98, 5.55, 9.02], "Sr78": [5.41, 1.27, 5.19], "Sr79": [11.31, 8.72, 5.67], "Sr81": [-0.17, 4.89, 6.05], "Ti86": [1.91, 5.12, 3.45], "Ti88": [2.34, 7.34, 0.35], "Ti89": [5.42, 7.58, 7.94], "Ti90": [0.55, 7.71, 3.0], "Ti91": [0.2, 7.57, 9.05]}}, {"charge": "−2", "unpaired_electrons": 0, "lowest_of_the_charges_tried_at_fermi_levels": "above 1.62 eV", "formation_energy_in_r2scan_ev": 9.93, "correction_included_in_hse06_ev": 0.92, "unpaired_electrons_tried_in_either_method": [0, 2], "starts": {"HSE06": 2, "r²SCAN": 9}, "largest_force_ev_per_angstrom": 0.023, "relaxed_positions_of_atoms_that_moved_over_0.15_angstrom": {"O4": [0.31, 6.87, 7.45], "O10": [8.85, 5.93, 5.25], "O14": [0.83, 8.16, 1.21], "O22": [0.52, 9.44, 8.42], "O32": [1.15, 8.81, 4.17], "O35": [3.99, 6.98, 6.94], "O36": [10.98, 1.7, 5.6], "O39": [1.88, 7.59, 9.95], "O41": [9.9, 7.76, 8.91], "O42": [2.31, 6.79, 2.73], "O45": [2.14, 4.87, 5.22], "O48": [0.91, -0.61, 6.8], "O59": [8.46, 12.46, 5.51], "O62": [4.65, 9.46, 7.95], "Sr71": [8.09, 7.12, 3.2], "Sr76": [4.57, 5.22, 5.46], "Sr79": [11.29, 8.74, 5.66], "Sr81": [-0.18, 4.87, 6.07], "Ti88": [2.31, 7.33, 0.29], "Ti90": [0.56, 7.67, 3.02], "Ti91": [0.17, 7.59, 9.03]}}]}